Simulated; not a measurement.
{"formula": "BaIn2O4", "space_group": "P2_1/m", "property": "point defect", "of": {"defect": "interstitial In"}, "method": {"name": "r²SCAN supercell at one k-point, searched from several starting structures in PBEsol, relaxed in VASP, given its energies by single points in our DFT code, corrected for its size, and set against HSE06's band edges", "program": "VASP 6.6.1 for the supercells' structures, with our DFT code for their energies, our DFT code for the band edges and the permittivity, and pydefect 0.10.1 for the correction", "known_error": "This sort of defect wasn't checked systematically, but donors' levels deeper than 0.1 eV were 0.4 eV from measured ones on average, and anion vacancies' 0.6 eV; formation energies were 0.5 eV off for Schottky and Frenkel pairs, nearly all in halides, and a like calculation of neutral oxygen vacancies was 0.8 eV off. All those tests but the oxygen vacancies' had VASP's energies for the supercells, and not our DFT code's. The cells weren't relaxed again in our DFT code, which would usually change the energies only slightly. A capture's relaxation and emission peak are more sensitive to that."}, "notes": ["Charges from +3 to +1 were calculated, in a supercell of 70 atoms whose images lie 10.2 Å apart. There, at one mean-value k-point, away from Γ, VASP relaxed eight defect structures with PBEsol, and then, with r²SCAN, the best at each charge that the defect held. A relaxation stops, often at its first step in the second functional, once it is predicted to gain under 4 meV more in the first or 8 meV in the second, and that gain is counted. One that runs out of steps may have up to 50 meV left. The size correction (after Kumagai and Oba) uses a static permittivity of 10.5 to 13.6 by axis.", "The remaining notes are on the crystal's structure and ground state.", "The gap in r²SCAN is typically 20 to 30% too narrow, by our tests."], "caution": "Some of these results are doubtful; see the notes after them.", "structure": {"cell": {"a": 6.379, "b": 4.352, "c": 8.09, "beta": 101.19}, "sites": [["Ba", "2e", 0.2315, 0.25, 0.4267], ["In", "2e", 0.3457, 0.25, 0.8684], ["In", "2e", 0.8442, 0.25, 0.8883], ["O", "2e", 0.0396, 0.25, 0.6946], ["O", "2e", 0.1454, 0.25, 0.0702], ["O", "2e", 0.5593, 0.25, 0.6895], ["O", "2e", 0.6376, 0.25, 0.0693]], "relaxed_in": "r²SCAN", "starting_structure": "a calculated one from the Open Quantum Materials Database"}, "values": {"host_band_gap_eV": 3.7, "stable_charges": [3, 1], "further_charges_may_be_stable": true, "transition_levels": [{"charges": "+3/+1", "above_valence_band_eV": 2.01, "below_conduction_band_eV": 1.69}], "formation_energy_with_fermi_level_at_valence_band_top_eV": {"+3": -4.69, "+2": -2.64, "+1": -0.67}, "formation_energy_with_fermi_level_in_mid_gap_eV": 0.86, "growth_for_these_energies": {"favours_the_defect": "most", "chemical_potentials_from_elements_at_0_K_eV": {"In": 0.0}, "in_equilibrium_with": ["elemental In"]}, "opposite_growth": {"chemical_potentials_from_elements_at_0_K_eV": {"In": -3.11}, "in_equilibrium_with": ["O₂ gas at 1000 K and 1 bar", "solid Ba₂In₂O₅ from the Materials Project"], "adds_to_formation_energy_eV": 3.11}, "capture_of_a_carrier": {"charge_before": 1, "captures": "hole", "zero_phonon_line_eV": 1.97, "relaxation_energy_eV": 0.9, "mean_phonon_energy_meV": 45, "huang_rhys_factor": 19.8, "classical_barrier_to_nonradiative_capture_eV": 0.32, "emission_peak_if_radiative_eV": 1.07, "emission_width_at_300_K_eV": 0.57}}, "ground_state": {"method": "r²SCAN", "program": "our DFT code", "energy_above_hull_meV_per_atom": 0, "magnetic_order": "none"}, "notes_on_the_results": {"notes": ["Aligned by the mean electrostatic potential, HSE06's valence-band top lies 0.72 eV below r²SCAN's, and its conduction-band bottom 0.21 eV above r²SCAN's, whose gap is 2.78 eV with the supercell's settings. Unless it is said below, a deep level stays put while those edges move, so its depth changes by that edge's shift.", "The formation energies and levels are from single points in our DFT code with r²SCAN, at the same k-point, on the structures that VASP relaxed: the perfect cell's and the defect's at charges of +3, +2 and +1. The elements' energies are our DFT code's too, as the chemical potentials are. The structures, the spins, the orbitals that decide which states count, the band masses and the relaxation that follows a capture are VASP's. So are r²SCAN's own gap and band edges above, and the energy by which the perfect crystal traps a carrier, which therefore compares only roughly with the energies here.", "The level (+3/+1) takes more than one electron at once, but there the charge +2 lies 0.04 eV higher, so near that a negative U isn't shown.", "At a charge of +3, it has 5 O at 2.04 to 2.26 Å. At a charge of +1, it has 3 O at 2.10 to 2.48 Å.", "At a charge of +1 the defect can capture a hole from the valence-band top, which frees 1.97 eV. The atoms then move, by 4.7 amu^½ Å in mass-weighted distance, and give 0.90 eV to phonons, so the emission peaks at 1.07 eV. Of that relaxation, 0.34 eV is the correction for the cell's size, mostly for the ions' polarisation beyond it. The motion and its forces are only those within the cell. By the forces that set off that motion, the phonons' mean energy is 45 meV, and so the Huang–Rhys factor is 20. That makes the band 0.48 eV wide at half its height in the cold, and 0.57 eV at 300 K. The two states' parabolas cross 0.32 eV up, which is the classical barrier to capture without light. Any error in HSE06's gap passes into these energies. This capture is at the level (+2/+1), 1.97 eV above the valence-band top and 1.73 eV below the conduction-band bottom. That isn't among the levels above, since the state at a charge of +2 misses being stable by 0.04 eV where it comes nearest. In that state, with one unpaired electron and 41% of the atoms' spin on one In, it has 5 O at 2.05 to 2.49 Å. Stiff modes rule the phonons' mean energy, so the Huang–Rhys factor is a lower bound. The hole is taken from its band's edge, though by this method it first traps itself in this crystal, by 0.34 eV, which would lower the zero-phonon line by as much. In our tests in GaN, this method's emission peaks were 0.15 to 0.9 eV too low.", "No run was made at a negative charge, since the search stops where PBEsol shows no level of the defect's own for more electrons, so such a state isn't ruled out. No search was made for a distortion that traps its electron on the host's atoms, and one so light is taken to stay free.", "No charge more negative than +1 was calculated. The defect may rearrange again to take more carriers, so which of those are stable isn't known.", "These numbers aren't settled, and are only for information. With the Fermi level at the valence-band top, the formation energy came out at 3.00 eV at a charge of 0. Counted from the valence-band top, the runs put the level (+1/0) at 3.67 eV.", "O₂ is taken as no richer than at 1000 K and 1 bar, and all else is at 0 K. With the Fermi level less than 1.56 eV above the valence-band top its energy is below zero, so it would form until it had pushed the Fermi level back.", "The size correction reaches 1.9 eV, so the energy at a charge of +3 is less sure. Each charge's spin was chosen at a k-point that splits degenerate levels, and in PBEsol unless another came close there, so a higher one may be the true one. Only its likeliest places were calculated, so a lower one may have been missed. Only the nearest neighbours are listed, so longer bonds may be left out. HSE06 often makes so wide a gap too narrow, by a few tenths of an eV or, in the widest, by over 2 eV, so levels may lie further from one edge or both than is given, and one just inside the true gap may be missed. The edges' error also passes into the formation energies of charged states, and of those with a shallow or localised carrier."]}, "run_times": {"this_property": ["Our DFT code, r²SCAN single point (14 atoms, 48 k-points): 9 s on 4 vCPUs (AMD EPYC).", "Our DFT code, HSE06 single point with band energies (14 atoms, 50 k-points, bands at 1 k-point): 73 s on 16 vCPUs (AMD EPYC).", "Our DFT code, r²SCAN single point with band energies (14 atoms, 80 k-points, bands at 4 k-points): 11 s on 4 vCPUs (AMD EPYC).", "Our DFT code, r²SCAN DFPT Γ-point phonons, permittivity and Born charges with their ground state (14 atoms, 72 k-points, further k-points of its own for the field's response): 38 s on 16 vCPUs (AMD EPYC).", "pydefect, finite-size charge corrections, 13 runs: 2 to 4 s each on 4 vCPUs (AMD EPYC), summing to 32 s.", "Our DFT code, r²SCAN single point, 4 runs (1 k-point): from 23 s (71 atoms, charged cell) to 44 s (71 atoms, spin-polarised, charged cell) on 4 vCPUs (Intel Xeon), summing to 2.1 min.", "Its runs, timed or not, include those on the perfect crystal, and any on an element, but not those behind its hull of competing phases."]}}